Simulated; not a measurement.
{"formula": "ScZrRuPd", "space_group": "F-43m", "property": "relaxed structure and formation energy", "method": {"name": "r²SCAN", "program": "dft", "known_error": "On alloys and other crystals with few anions or none in our tests, it missed measured formation enthalpies by 0.05 eV per atom and volumes by 1.5% on average. Its competing phases and elements may have used any of our builds. Put on one zero, their energies agreed within 0.13 meV per atom in nine of ten, but about one magnetic run in fifty ended in another state."}, "notes": ["A learned potential took the relaxation's first steps, and DFT finished it. No distortion of lower symmetry was looked for, except any that an order of spins or orbitals brings, so the crystal may be unstable against one.", "The hull is built from a list of measured and predicted phases of these elements, in the same method. Most of those were relaxed by a learned potential and then loosely by DFT, which in a few left the potential's cell as it was.", "In our tests the cohesive energies of 22 transition metals missed by 0.4 eV per atom on average, and a compound carries its elements' errors in proportion.", "The states at the Fermi level are averaged over about 0.1 eV.", "Our list of phases has no other structure of this formula, so none was compared."], "values": {"formation_energy_eV_per_atom": -0.72, "energy_above_hull_meV_per_atom": 94, "cohesive_energy_eV_per_atom": 5.75, "band_gap_eV": 0.0, "states_at_fermi_level_per_eV_per_atom": 0.69, "unenhanced_sommerfeld_coefficient_mJ_per_K2_per_mol_of_atoms": 1.63, "density_g_per_cm3": 8.16, "volume_Å3_per_atom": 17.48, "magnetic_order": "none", "dimensions_of_bonding": 3, "is_polar": false, "nearest_neighbours_Å": {"Sc–Pd": 2.83, "Sc–Ru": 2.83, "Zr–Ru": 2.83}, "neighbours": {"Sc": "4 Ru at 2.83 Å, 4 Pd at 2.83 Å and 6 Zr at 3.27 Å", "Zr": "4 Ru at 2.83 Å, 4 Pd at 2.83 Å and 6 Sc at 3.27 Å", "Ru": "4 Sc at 2.83 Å, 4 Zr at 2.83 Å and 6 Pd at 3.27 Å", "Pd": "4 Sc at 2.83 Å, 4 Zr at 2.83 Å and 6 Ru at 3.27 Å"}, "lowest_mixture_of_other_formulas": [{"formula": "ScPd", "space_group": "Pm-3m", "share_of_atoms": 0.5, "formation_energy_eV_per_atom": -0.908, "structure_is_from": "the Materials Project"}, {"formula": "ZrRu", "space_group": "Pm-3m", "share_of_atoms": 0.5, "formation_energy_eV_per_atom": -0.72, "structure_is_from": "the Materials Project"}], "energy_above_that_mixture_meV_per_atom": 94}, "structure": {"cell": {"a": 6.54}, "sites": [["Sc", "4a", 0, 0, 0], ["Zr", "4b", 0.5, 0.5, 0.5], ["Ru", "4c", 0.25, 0.25, 0.25], ["Pd", "4d", 0.75, 0.75, 0.75]], "relaxed_in": "r²SCAN", "before_relaxation": {"source": "a calculated one from the Alexandria database", "space_group": "F-43m", "cell": {"a": 6.578}, "sites": [["Sc", "4a", 0, 0, 0], ["Zr", "4b", 0.5, 0.5, 0.5], ["Ru", "4c", 0.25, 0.25, 0.25], ["Pd", "4d", 0.75, 0.75, 0.75]]}}, "notes_on_the_results": {"notes": ["The formation energy is relative to hcp Sc (ferromagnetic in r²SCAN, unlike the real metal; the moments lower that metal by about 40 meV per Sc atom), ω-Zr (lower in r²SCAN than its usual form), hcp Ru and fcc Pd (ferromagnetic in r²SCAN, unlike the real metal; the moments lower that metal by about 10 meV per Pd atom).", "No lower state came from starting with parallel or opposed spins."]}, "run_times": {"relaxation_and_ground_state": ["The learned potential PET-MAD, first guess at the structure, which DFT may not use (4 atoms): 13 s on 4 vCPUs (AMD EPYC).", "r²SCAN single point, 14 runs: from 7 s (4 atoms, 8×8×8 k-mesh, spin-polarised, light settings) to 31 s (8 atoms, 256 k-points, spin-polarised, light settings) on 4 vCPUs, summing to 2.8 min.", "r²SCAN relaxation, 2 runs (4 atoms, 4 steps): 11 s (8×8×8 k-mesh) and 15 s (15×15×15 k-mesh) on 4 vCPUs.", "r²SCAN single point with band energies (4 atoms, 9×9×9 k-mesh, bands at 108 k-points): 15 s on 4 vCPUs (Intel Xeon).", "Together these used 15 vCPU-minutes."]}}